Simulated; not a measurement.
{"formula": "CaNi4O8", "space_group": "R-3m", "property": "core-level shift in X-ray photoemission", "of": {"line": "Ca 2p", "reference": "calcium, in space group 225"}, "method": {"name": "r²SCAN without a U or spin–orbit coupling, with a core electron taken out of one atom in a supercell of 78 atoms, and the valence electrons relaxed (ΔSCF). Our own script subtracts the reference crystal's result", "program": "VASP 6.6.1, with our DFT code and pydefect 0.10.1 for a charged supercell's images", "known_error": "Our only tests on magnets were ten lines of Fe, Co, Ni, NiO, Co₃Sn₂S₂, CuBi₂O₄ and VN (to which r²SCAN gives moments), of which divalent Cu's lay 1.5 eV below the measured one, and the others from 0.7 below to 0.4 above, while in ionic oxides without moments most lines were about 1 eV too high."}, "notes": ["The hole leaves the supercell charged. The screening part includes a correction of +0.34 eV for its periodic images, with the electrons' permittivity of 3.2 to 8.4 that our DFT code gives in PBEsol+U.", "Counted from the valence band's top, as the known error's measurements of such crystals are too, a shift tells as much of that top as of the atom's charge. Counted from the Fermi level, as most spectra are, the line would lie higher by up to that top's real distance from the conduction band. The top is r²SCAN's, whose error differs between kinds of state, so a small shift between two crystals with unlike tops may be the functional's.", "A positive shift is a higher binding energy than the reference's. The initial-state part is from the level's depth in the ground state, and the screening part is positive where the hole is screened less well than in the reference. Satellites, vibrations and surfaces are left out.", "The level's depth is from the crystal's own cell, and the screening part from two runs of the supercell with the same settings, with the hole and without. There the hole's atom is a species of its own, and the others may have softer PAW files.", "The reference was calculated at its measured structure.", "The remaining notes are on the crystal's structure and ground state.", "In our tests on oxides of divalent Mn or Ni, the gap in r²SCAN with a U was mostly too narrow, by up to 1.8 eV.", "r²SCAN+U can choose the wrong magnetic order, or give one to a crystal that really has none."], "structure": {"cell": {"a": 5.662, "c": 16.746}, "sites": [["Ca", "3a", 0, 0, 0], ["Ni", "3b", 0, 0, 0.5], ["Ni", "9d", 0.5, 0, 0.5], ["O", "6c", 0, 0, 0.2233], ["O", "18h", 0.1557, 0.8443, 0.1073]], "relaxed_in": "r²SCAN+U (U = 2.4 eV on Ni)", "starting_structure": "a calculated one from the Materials Project"}, "values": {"binding_energy_from_the_valence_band_top_eV": 345.23, "binding_energy_shift_eV": -0.97, "initial_state_part_eV": -3.37, "screening_part_eV": 2.4, "counted_from": "the valence band's top", "reference_counted_from": "the Fermi level"}, "ground_state": {"method": "r²SCAN+U", "program": "our DFT code", "energy_above_hull_meV_per_atom": 24, "magnetic_order": "antiferromagnetic"}, "notes_on_the_results": {"notes": ["The spins were started in the crystal's antiferromagnetic order, but without its U. The reference, calcium, is calculated with no moments allowed, so any shift includes what the moments themselves do."]}, "run_times": {"this_property": ["Our DFT code, PBEsol+U DFPT permittivity and Born charges with their ground state (26 atoms, 98 k-points, 128-point k-mesh for the field's response in a reduced basis, spin-polarised): 8.4 min on 32 vCPUs (AMD EPYC).", "pydefect, image-charge correction: 2 s on 4 vCPUs (AMD EPYC).", "Its runs, timed or not, include those on its reference."]}}